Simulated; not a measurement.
{"formula": "CuGa2O4", "space_group": "Imma", "property": "band gap", "method": {"name": "HSE06, without phonons or spin–orbit coupling", "program": "dft", "known_error": "In our tests on nine magnetic oxides of copper, HSE06's gap was always wider than the measured one, by 1.4 eV on average."}, "notes": ["Whether the gap is direct is judged in the zone of the magnetic cell, which is twice as large as the crystal's primitive cell and folds its bands.", "Excitations within a partly filled d shell can absorb light far below this gap.", "The remaining notes are on the crystal's structure and ground state.", "r²SCAN can choose the wrong magnetic order, or give one to a crystal that really has none."], "caution": "The crystal's structure or ground state is in some doubt; see the notes after the results.", "structure": {"cell": {"a": 5.673, "b": 5.782, "c": 8.718}, "sites": [["Cu", "4c", 0.25, 0.25, 0.25], ["Ga", "4a", 0, 0, 0], ["Ga", "4e", 0, 0.25, 0.6402], ["O", "8h", 0, 0.0148, 0.2329], ["O", "8i", 0.2354, 0.25, 0.9866]], "relaxed_in": "r²SCAN", "starting_structure": "a calculated one from the Materials Project"}, "values": {"band_gap_eV": 3.21, "gap_type": "direct", "least_direct_gap_eV": 3.21, "sizes_of_the_largest_moments_within_atomic_spheres_μB": {"Cu": 0.76, "O": 0.11}}, "measured": ["Measured on CuGa2O4 (amorphous): optical gap 3.59 eV (film, as-deposited by RF sputtering, not crystallized, Tauc plot)."], "ground_state": {"method": "r²SCAN", "program": "dft", "energy_above_hull_meV_per_atom": 35, "band_gap_eV": 1.18, "magnetic_order": "antiferromagnetic"}, "notes_on_the_results": {"notes": ["The remaining notes are on the crystal's structure and ground state.", "Learned potentials relaxed some other structures of this formula and put them higher, and DFT didn't calculate them, so one may still be lower."]}, "run_times": {"this_property": ["HSE06 single point with band energies (28 atoms, 30 k-points, bands at 2 k-points, spin-polarised): 4.3 min on 16 vCPUs (AMD EPYC)."]}}